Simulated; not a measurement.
{"formula": "LaCuGa4", "space_group": "Cmcm", "property": "relaxed structure and formation energy", "method": {"name": "r²SCAN", "program": "dft", "known_error": "On alloys and other crystals with few anions or none in our tests, it missed measured formation enthalpies by 0.05 eV per atom and volumes by 1.5% on average. Its competing phases and elements may have used any of our builds. Put on one zero, their energies agreed within 0.13 meV per atom in nine of ten, but about one magnetic run in fifty ended in another state."}, "notes": ["A learned potential took the relaxation's first steps, and DFT finished it. No distortion of lower symmetry was looked for, except any that an order of spins or orbitals brings, so the crystal may be unstable against one.", "The hull is built from a list of measured and predicted phases of these elements, in the same method. Most of those were relaxed by a learned potential and then loosely by DFT, which in a few left the potential's cell as it was.", "In our tests the cohesive energies of 22 transition metals missed by 0.4 eV per atom on average, and a compound carries its elements' errors in proportion.", "The states at the Fermi level are averaged over about 0.1 eV.", "A label such as Ga1 counts that element's sites, in the structure's order.", "The formation energy is relative to double hcp La, fcc Cu and α-Ga.", "Our list of phases has no other structure of this formula, so none was compared."], "structure": {"cell": {"a": 4.213, "b": 16.025, "c": 6.681}, "sites": [["La", "4c", 0, 0.3875, 0.25], ["Cu", "4c", 0, 0.7256, 0.25], ["Ga", "4a", 0, 0, 0], ["Ga", "4c", 0, 0.5757, 0.25], ["Ga", "8f", 0, 0.186, 0.055]], "relaxed_in": "r²SCAN", "before_relaxation": {"source": "a calculated one from the Alexandria database", "space_group": "P2_1/m", "cell": {"a": 4.245, "b": 6.779, "c": 8.322, "beta": 104.61}, "sites": [["La", "2e", 0.3855, 0.25, 0.7714], ["Cu", "2e", 0.722, 0.25, 0.4506], ["Ga", "2a", 0, 0, 0], ["Ga", "2e", 0.5713, 0.25, 0.1485], ["Ga", "4f", 0.1821, 0.0534, 0.3695]]}}, "values": {"formation_energy_eV_per_atom": -0.449, "energy_above_hull_meV_per_atom": 81, "cohesive_energy_eV_per_atom": 3.65, "band_gap_eV": 0.0, "states_at_fermi_level_per_eV_per_atom": 0.33, "unenhanced_sommerfeld_coefficient_mJ_per_K2_per_mol_of_atoms": 0.78, "density_g_per_cm3": 7.09, "volume_Å3_per_atom": 18.8, "magnetic_order": "none", "dimensions_of_bonding": 3, "is_polar": false, "nearest_neighbours_Å": {"Cu–Ga": 2.4, "Ga–Ga": 2.61, "La–Ga": 3.02}, "neighbours": {"La": "13 Ga at 3.02 to 3.48 Å and 2 Cu at 3.34 Å", "Cu": "7 Ga (1 at 2.40, 2 at 2.48 and 4 at 2.56 Å) and 2 La at 3.34 Å", "Ga1": "6 Ga (4 at 2.95 and 2 at 3.00 Å) and 4 La at 3.24 Å", "Ga2": "1 Cu at 2.40 Å, 8 Ga (4 at 2.95 and 4 at 3.04 Å) and 3 La (1 at 3.02 and 2 at 3.39 Å) [distorted cuboctahedron]", "Ga3": "3 Cu (1 at 2.48 and 2 at 2.56 Å), 6 Ga (1 at 2.61 and 5 at 3.00 to 3.04 Å) and 3 La (2 at 3.16 and 1 at 3.48 Å)"}, "lowest_mixture_of_other_formulas": [{"formula": "LaCuGa3", "space_group": "I4mm", "share_of_atoms": 0.556, "formation_energy_eV_per_atom": -0.608}, {"formula": "LaCuGa6", "space_group": "P4/mmm", "share_of_atoms": 0.444, "formation_energy_eV_per_atom": -0.433, "structure_is_from": "Alexandria"}], "energy_above_that_mixture_meV_per_atom": 81}, "notes_on_the_results": {"notes": ["The crystal's relaxation began in space group P2_1/m with 12 atoms in the primitive cell, and ended within 0.03 Å of the higher symmetry of space group Cmcm.", "No lower state came from starting with parallel spins."]}, "run_times": {"relaxation_and_ground_state": ["The learned potential PET-MAD, first guess at the structure, which DFT may not use (12 atoms): 16 s on 4 vCPUs (AMD EPYC).", "r²SCAN single point, 2 runs (12 atoms): 22 s (160 k-points, light settings) and 29 s (54 k-points, spin-polarised) on 4 vCPUs (Intel Xeon).", "r²SCAN single point, 2 runs (12 atoms, 160 k-points, spin-polarised, light settings): 8 to 9 s each on 16 vCPUs (AMD EPYC).", "r²SCAN relaxation, 2 runs (12 atoms): 17 s (384 k-points, 4 steps) and 21 s (162 k-points, 7 steps) on 16 vCPUs.", "r²SCAN single point with band energies (12 atoms, 192 k-points, bands at 312 k-points): 32 s on 16 vCPUs (Intel Xeon).", "Together these used 28 vCPU-minutes."]}}